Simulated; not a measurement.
{"formula": "BaMo2O2(P2O7)2", "space_group": "P2_1/c", "property": "refractive index and optical absorption", "method": {"name": "r²SCAN+U by independent particles, moved to HSE06's gap, without excitons, local fields, phonons or spin–orbit coupling", "program": "dft", "known_error": "We have no test on magnets, and in our tests on 54 other crystals with direct gaps over 1.2 eV, it missed the refractive index measured below the gap by 3% on average."}, "notes": ["In a magnet one shift for all transitions is crude, and those within an ion's own shell, which colour many such crystals, are missing.", "The onsets share the error of HSE06's gap. In our one test on a magnet of a 4d or 5d metal HSE06's gap was about 2 eV wider than the measured one, and in 44 magnetic insulators of 3d metals it missed by 0.7 eV on average.", "Coordinates of k are in the reciprocal axes of the conventional cell.", "The remaining notes are on the crystal's structure and ground state.", "The gap in r²SCAN+U may be too narrow, but a U on Mo or W can also open a gap in a crystal that is really a metal.", "r²SCAN+U can choose the wrong magnetic order, or give one to a crystal that really has none.", "A U can give moments to a compound with one d electron that really has none, as it does the metal SrVO₃, and VO₂, whose ions really pair."], "caution": "Some of these results are doubtful; see the notes after them.", "structure": {"cell": {"a": 8.039, "b": 7.931, "c": 12.33, "beta": 128.98}, "sites": [["Ba", "2a", 0, 0, 0], ["Mo", "4e", 0.3845, 0.2226, 0.8386], ["P", "4e", 0.0355, 0.6022, 0.2108], ["P", "4e", 0.3455, 0.091, 0.567], ["O", "4e", 0.0889, 0.1437, 0.2361], ["O", "4e", 0.1114, 0.7484, 0.178], ["O", "4e", 0.139, -0.001, 0.4356], ["O", "4e", 0.2052, 0.0279, 0.8113], ["O", "4e", 0.2782, 0.1939, 0.6391], ["O", "4e", 0.3806, 0.6235, 0.5803], ["O", "4e", 0.4245, 0.2118, 0.5124], ["O", "4e", 0.4954, 0.0445, 0.3366]], "relaxed_in": "r²SCAN+U (U = 2.7 eV on Mo)", "starting_structure": "a calculated one from the Materials Project"}, "values": {"refractive_index_at_long_wavelengths": 1.82, "electronic_permittivity": 3.32, "refractive_index_at_589_nm": 1.86, "refractive_index_at_589_nm_by_polarisation": {"at 17° from c": 1.8, "along b": 1.85, "at 22° from a": 1.94}, "birefringence_at_long_wavelengths": 0.128, "birefringence_at_589_nm": 0.145, "abbe_number": 25, "onset_of_direct_absorption_at_1_per_μm_eV": 3.26, "onset_above_band_gap_eV": 0.02, "onset_of_direct_absorption_at_10_per_μm_eV": 4.03, "direct_absorption_at_589_nm_per_μm": 0, "efficiency_of_an_ideal_solar_cell_0.5_μm_thick_by_direct_absorption_percent": 1.2}, "ground_state": {"method": "r²SCAN+U", "program": "dft", "energy_above_hull_meV_per_atom": 0, "magnetic_order": "antiferromagnetic"}, "notes_on_the_results": {"notes": ["Every transition is moved up by 0.54 eV, which makes the least direct gap 3.24 eV, as in HSE06. That is also its band gap.", "The transition across r²SCAN+U's least direct gap, at the zone-boundary point k = (0, 0, 0.5), is weak: its Kane energy 2|p|²/m is 0.02 eV, as a mean over polarisations. That is summed over the 2 transitions within about 0.03 eV of the lowest. The first transition at that point whose mean Kane energy is 1 eV or more lies 2.95 eV higher.", "The polarisations' onsets lie close together: their spread, from where one reaches 1 per μm to where all do, is 0.04 eV.", "Up to 10 eV, the mean ε₂, smoothed, has peaks of 0.77 at 4.1 eV, 2.2 at 5.9 eV and 2.1 at 7.8 eV.", "HSE06 can hold up moments and open a false gap in a compound of a 4d or 5d metal that is really a metal, as many ruthenates and molybdates are.", "The remaining notes are on the crystal's structure and ground state.", "Another structure of this formula, a measured one (COD 1001448) in space group P2_1/c too but with its atoms arranged differently, lies 6 meV per atom above the crystal."]}, "run_times": {"this_property": ["HSE06 single point with band energies (46 atoms, 12 k-points, bands at 2 k-points, spin-polarised): 1.7 min on 32 vCPUs (AMD EPYC).", "r²SCAN+U single point with independent-particle optics, 2 runs (46 atoms, 72 k-points, spin-polarised): 4.0 min (1 k-point for the optics, 101 empty bands) and 65 min (163 empty bands) on 16 vCPUs (AMD EPYC).", "Together these used 19 vCPU-hours."]}}